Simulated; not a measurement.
{"fragment": "CH3NC(CH3)NCH", "formula": "C4H7N2", "face": "Cu(111)", "about": "Part of a network of reactions for the thermal atomic layer deposition of Cu on itself. The slab was cut from the crystal at rev-vdW-DF2's lattice (a = 3.608 Å), and is 6.2 Å thick, with its lowest 50% of atoms held. In rev-vdW-DF2's tests of this slab with Cl, CO and an adatom, a finer k-mesh than the energies' moved an energy of adsorption by up to 0.02 eV (1.4%), a wider cell (where the site was the same) by 0.03 eV (2.2%), and more held layers by 0.04 eV (3.0%), where the percentages are of those energies' mean size.", "method": "Plane-wave PAW DFT. rev-vdW-DF2 made the structures and vibrations, from starts that learned potentials proposed, and r²SCAN+rVV10, optB88-vdW and RPBE are single points on those structures. optB88-vdW is close kin to rev-vdW-DF2, so their agreement shows little, and RPBE has no dispersion, so it binds large fragments too weakly. A star marks what is adsorbed. Each fragment is alone in its cell on a clean face, where a film that grows is crowded and rough. Energies are electronic, with no zero-point energy unless they say so. The slab is Cu64, with its lowest 32 atoms held, in a cell of 0.90 nm² by 25 Å, with a dipole correction. Its k-mesh is 2×2 shifted for structures and 4×4 shifted for energies, which are extrapolated from a Gaussian smearing of 0.2 eV. Each energy had a search for lower electronic states. rev-vdW-DF2's also tested for a magnet, and the other methods have spin only where it found one. Free molecules and solids were relaxed in rev-vdW-DF2 too, in cells and meshes of their own, and each method has one cutoff for them and the slab. Atoms count as bonded within 1.22 times the sum of their covalent radii plus 0.1 Å, and hollows of different stacking aren't told apart. Wavenumbers are with the slab held still, so by the reduced mass the stretch of a bond to one of its atoms is too low, by up to about half where that atom is much the lighter.", "search": "The learned potential PET-MAD relaxed 112 starts, which were made by docking it at random sites. It then tried 96 changes to the lowest. Another learned potential relaxed 144 more starts. DFT relaxed 3 of the proposed structures.", "known_errors": ["Against 9 binding energies of H, O and small molecules on Ru, Rh and Ir, derived from measurements, the mean absolute error was 0.33 eV (29% of the mean size) in rev-vdW-DF2, 0.49 (43%) in r²SCAN+rVV10, 0.33 (29%) in optB88-vdW and 0.29 (25%) in RPBE. In rev-vdW-DF2, all of them were too strong. RPBE's error is mostly that of NH₃ and two alkanes, which it binds too weakly or not at all. In rev-vdW-DF2, 7 differences between them of over 0.2 eV (0.61 on average) were 25% off, and 100% had the right sign. So rev-vdW-DF2 missed our pass mark (0.2 eV and 25%, with differences under 50% off and 85% right in sign). Trends between faces are barely tested. No measured case had a halogen, a precursor or a large ligand, or was on Mo or a compound.", "A random 75 early fragments were searched again, about three times as hard and from another seed. In rev-vdW-DF2 that found a state over 0.1 eV lower (3% of a mean formation energy) in 6 of them, by at most 0.8 eV. The larger ones among them had had about 50 to 65 starts on PET-MAD, where later ones have 112."], "first_starts_that_became_something_else_on_PET-MAD": {"cyclo[C(CH3)N(CH3)CHN]*": 1, "CH3CNCH3* + HCN*": 1}, "formation_energy_eV": {"reaction": "4 CH4(g) + 2 NH3(g) → CH3NC(CH3)NCH* + 7.5 H2(g)", "rev-vdW-DF2": 5.35, "r²SCAN+rVV10": 5.68, "optB88-vdW": 5.24, "RPBE": 7.36, "range": "2.12 eV, 36% of their mean size (0.44 eV without RPBE)", "signs": "agree"}, "in_rev-vdW-DF2": {"bonded": "C to 2 Cu; N to 2 Cu; N to 1 Cu", "bonds_to_the_slab_Å": {"C1–Cu(s)": [1.94, 2.19], "N3–Cu(s)": [2.02, 2.24], "N9–Cu(s)": [2.04]}, "own_bonds_Å": {"C1–N3": 1.35, "N3–C4": 1.39, "C4–C5": 1.5, "C4–N9": 1.3, "N9–C10": 1.46}, "bader_charge_e": -0.56, "bader_charges_e": {"C1": 0.21, "N3": -1.16, "C4": 0.99, "C5": 0.02, "N9": -1.12, "C10": 0.33}, "work_function_eV": {"clean": 5.02, "with_it": 3.5}, "d_band_centre_of_the_bonded_atoms_when_clean_eV": -2.44, "largest_move_of_a_slab_atom_Å": 0.17, "wavenumbers_cm-1": "52 69 80 102 120 147 192 219 246 305 339 478 532 562 628 756 803 958 1000 1056 1071 1117 1217 1230 1293 1347 1383 1420 1421 1430 1441 1559 2905 2913 2943 2964 2995 2997 3052", "poses_and_their_eV_above_it_on_the_structures_mesh": [["C to 2 Cu; N to 2 Cu; N to 1 Cu", 0.0], ["C to 2 Cu; N to 1 Cu (×2)", 0.13], ["C to 3 Cu; N to 1 Cu", 0.49]], "structure_Å": "C1 0.00 0.00 1.62; H2 0.16 0.69 2.47; N3 0.66 -1.18 1.67; C4 1.60 -1.54 2.62; C5 1.41 -1.14 4.05; H6 0.45 -0.65 4.21; H7 1.46 -2.02 4.71; H8 2.22 -0.46 4.37; N9 2.62 -2.20 2.17; C10 3.65 -2.66 3.09; H11 4.29 -1.82 3.41; H12 4.30 -3.38 2.56; H13 3.23 -3.15 3.98; Cu(s) -1.17 0.12 0.09; Cu(s) 1.47 0.09 0.00; Cu(s) 0.22 -2.27 0.03; Cu(s) 2.84 -2.24 0.14"}, "run_times": ["a search for a fragment's poses with the learned potential PET-MAD (77 atoms): 1,170 s on 16 vCPUs (Intel Xeon).", "relaxations with a learned potential, and not DFT (77 atoms): 18 s on one shared H100.", "rev-vdW-DF2 relaxation of a slab, 4 runs (64 to 77 atoms): 33 to 789 s each on 16 vCPUs (AMD EPYC, Intel Xeon).", "rev-vdW-DF2 single point on a slab, with a search for lower electronic states, 3 runs (64 to 77 atoms): 22 to 614 s each on 16 vCPUs (AMD EPYC, Intel Xeon).", "r²SCAN+rVV10 single point on a slab, with a search for lower electronic states, 2 runs (64 to 77 atoms): 210 to 230 s each on 16 vCPUs (AMD EPYC).", "optB88-vdW single point on a slab, with a search for lower electronic states, 2 runs (64 to 77 atoms): 73 to 124 s each on 16 vCPUs (Intel Xeon).", "RPBE single point on a slab, with a search for lower electronic states, 2 runs (64 to 77 atoms): 50 to 85 s each on 16 vCPUs (AMD EPYC).", "rev-vdW-DF2 force constants of an adsorbate by finite differences in the DFT code, 3 runs (77 atoms): 364 to 579 s each on 16 vCPUs (AMD EPYC, Intel Xeon)."]}